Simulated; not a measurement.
{"formula": "C14H11NO4", "space_group": "C2/c", "property": "orbital make-up of the electronic states", "method": {"name": "r²SCAN+rVV10, with Löwdin's projections of the states", "program": "our DFT code", "known_error": "In our tests on 61 crystals, our DFT code and VASP agreed within 0.05 eV on a centre and 1 point on a share nine times in ten, but another choice of orbitals often changes a share by 10 to 60% of itself, and typically moves a centre by 0.1 eV, or by 0.3 for an early metal's d and 0.7 for a metal's p."}, "notes": ["Our DFT code projects the states on free atoms' orbitals, made orthogonal by Löwdin's method, and our own script averages over energy, so counts and shares are approximate.", "A shell's centre is the mean energy of the middle 80% of its filled states, over all its element's atoms, and its marks are the means around their 10% and 90% points. Its count includes its share of the bonds, so a formally empty shell has one too.", "Energies are from the valence-band top, and states are counted down to −12 eV. A shell may have gaps between its marks, so its centre is a mean and needn't be a level. Weight in a distant band can pull a mark far out, and the centre too.", "The shares of the highest filled and the lowest empty state are means over any states that are degenerate with them. Those within 0.3 eV can differ, since a flatter band nearby can outweigh that state.", "The rest of the states lies in shells that aren't named, such as most elements' outer s, or in no orbital, as between the atoms.", "The remaining notes are on the crystal's structure and ground state.", "In a crystal of molecules, the gap in r²SCAN+rVV10 was typically 35 to 45% narrower than by G₀W₀ in our tests."], "caution": "Some of these results are doubtful; see the notes after them.", "values": {"filled_shells": {"C 2p": {"electrons_per_atom": 2.6, "centre_eV": -5.37, "lower_mark_eV": -9.6, "upper_mark_eV": -1.7}, "H 1s": {"electrons_per_atom": 0.6, "centre_eV": -6.6, "lower_mark_eV": -10.4, "upper_mark_eV": -3.8}, "O 2p": {"electrons_per_atom": 4.5, "centre_eV": -4.96, "lower_mark_eV": -9.0, "upper_mark_eV": -2.2}, "N 2p": {"electrons_per_atom": 3.6, "centre_eV": -5.98, "lower_mark_eV": -10.4, "upper_mark_eV": -0.5}}, "shares_within_0.3_eV_of_the_valence_band_top_percent": {"C 2p": 66, "N 2p": 27, "O 2p": 5, "the rest": 1}, "shares_within_0.3_eV_of_the_conduction_band_bottom_percent": {"C 2p": 77, "O 2p": 17, "N 2p": 1, "H 1s": 1, "the rest": 4}, "shares_of_the_highest_filled_state_percent": {"C 2p": 62, "N 2p": 31, "O 2p": 5, "the rest": 1}, "shares_of_the_lowest_empty_state_percent": {"C 2p": 79, "O 2p": 14, "H 1s": 1, "the rest": 6}}, "structure": {"cell": {"a": 12.94, "b": 8.384, "c": 11.205, "beta": 112.86}, "sites": [["C", "8f", 0.0595, 0.2049, 0.0653], ["C", "8f", 0.0663, 0.4564, 0.1935], ["C", "8f", 0.1002, 0.3667, 0.107], ["C", "8f", 0.1071, 0.3869, 0.723], ["C", "8f", 0.1753, 0.4345, 0.0589], ["C", "8f", 0.1785, 0.3224, 0.6706], ["C", "8f", 0.2151, 0.4122, 0.5898], ["H", "4e", 0, 0.2654, 0.25], ["H", "8f", 0.0526, 0.0381, 0.9449], ["H", "8f", 0.0848, 0.3162, 0.79], ["H", "8f", 0.203, 0.3632, -0.0033], ["H", "8f", 0.2073, 0.2007, 0.6953], ["H", "8f", 0.2253, 0.1362, 0.4468], ["O", "8f", 0.0016, 0.1275, 0.1107], ["O", "8f", 0.0888, 0.146, 0.9737], ["N", "4e", 0, 0.3866, 0.25]], "relaxed_in": "r²SCAN+rVV10", "starting_structure": "a measured one from the Crystallography Open Database"}, "ground_state": {"method": "r²SCAN+rVV10", "program": "our DFT code", "energy_above_hull_meV_per_atom": 179, "magnetic_order": "none"}, "notes_on_the_results": {"notes": ["What a shell has below the lowest energy that is counted, as in the 2s bands of N, O and F, is left out, so its count can be short. That limit may run through a band here, so the marks and centres of H 1s and N 2p may depend on it.", "The remaining notes are on the crystal's structure and ground state.", "Its volume ends 7% smaller than in the measured structure from which it began. The calculation leaves out thermal and zero-point expansion."]}, "run_times": {"this_property": ["Our DFT code, r²SCAN+rVV10 single point with density of states (60 atoms, 48 k-points, 384-point k-mesh for the density of states): 97 s on 16 vCPUs (Intel Xeon)."]}}